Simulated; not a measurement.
{"material": "amorphous Sc₀.₉Ta₀.₁O₁.₆ on 4H-SiC", "family": "amorphous insulators on GaN and silicon carbide", "design": {"channel": "4H-SiC", "host": "Sc", "guest": "Ta", "share": 0.1, "nitrogen": 0}, "what": "one cell of amorphous Sc₀.₉Ta₀.₁O₁.₆", "formula": "Sc36Ta4O64", "method": "Quenched from the melt with the learned potential PET-MAD, which also gave the vibrations, and relaxed with its cell in r²SCAN (our DFT code). The gap with vibrations is from one snapshot, so its difference from the gap at rest is noisy. A gap is at Γ. It passes over one filled level for every 20 anions, and up to as many empty ones that are spread over fewer than ten atoms. Our DFT code is version 0.2.0, and VASP is version 6.6.1, in our patched build r10. PET-MAD gives forces in two ways, as the gradient of its energy and by a quicker direct prediction, which needn't agree with it. This cell was quenched with the gradient, and the glasses in the method's own check against measurements with the direct forces. The optical permittivity is from r²SCAN in VASP.", "check_against_measurements": {"summary": "Barriers for holes were compared with 18 photoemission values from three groups, mostly of simple oxides on GaN. A change of insulator within one group's values was 0.63 eV off, against 1.03 eV for predicting no change, but among the metal oxides alone it was hardly better than predicting no change. Barriers for electrons failed the same check (1.6 eV off, no better than no change), and oxynitrides, the interface's own dipole and the other properties are unchecked.", "properties": {"barrier for holes": {"bar": "missed, with an error in a change of 0.63 eV, where 0.5 was allowed and predicting no change gives 1.03", "least_change_taken_as_resolved": "0.65 eV"}}, "failed": {"barrier for electrons": "an error in a change of 1.63 eV, against a bar of 0.50 and 1.60 for predicting no change"}}, "known_limit": "Against 12 measured cases on GaN and SiC, ten of this method's conduction edges were within about 0.8 eV, as often high as low. MgO's was about 3 eV too low, and that of an oxide of Al and Ti 1.5 eV too high. So a change in the barrier for electrons between insulators was no better than predicting none.", "caveats": ["By our own rule, a cell is partly crystallised if its cations' strongest Bragg peak is over half a perfect crystal's. Glassy ones have 0.15 to 0.4 of it, and some lie between.", "The hybrid's gaps of these glasses can miss those of real films by about 2 eV either way. Silica's is 9.9 eV against a measured 8.9 (Afanas'ev and Stesmans, 2000), and MgO's barriers on GaN are 2.3 eV for holes and 0.1 for electrons, against a measured 1.2 and 2.8 (Supardan and colleagues, 2019)."], "quench_ps": 14.4, "partly_crystallised": false, "density_g_cm3": 4.267, "optical_permittivity_zz": 4.257, "gap_ev": {"r2scan": 4.111, "hse06": 5.242, "dielectric_dependent_pbe0": 5.865, "dielectric_dependent_pbe0_with_vibrations": 5.737}, "cations": {"Sc": {"anions_around": 6.028, "median_bond_angstrom": 2.113}, "Ta": {"anions_around": 6.0, "median_bond_angstrom": 1.989}}, "largest_force_left_ev_angstrom": 0.031, "structure_from_learned_potential": {"lattice_angstrom": [[10.945, 0.0, 0.0], [0.0, 10.945, 0.0], [0.0, 0.0, 10.945]], "sites_fractional": [["O", 0.4355, 0.4863, 0.4077], ["Sc", 0.103, 0.3625, 0.316], ["Sc", 0.5429, 0.7833, 0.7379], ["O", 0.3669, 0.3974, 0.0279], ["Sc", 0.5956, 0.1333, 0.2686], ["O", 0.2114, 0.7667, 0.0726], ["O", 0.2188, 0.2264, 0.9278], ["Sc", 0.1848, 0.3883, 0.0264], ["O", 0.4696, 0.2323, 0.8869], ["O", 0.7825, 0.093, 0.8289], ["Sc", 0.0764, 0.0989, 0.1753], ["O", 0.6416, 0.4262, 0.5324], ["O", 0.6043, 0.0411, 0.9787], ["O", 0.3708, 0.0852, 0.5086], ["Sc", 0.029, 0.5672, 0.5333], ["Sc", 0.5618, 0.3741, 0.9992], ["O", 0.1692, 0.7809, 0.8132], ["O", 0.2705, 0.2788, 0.3843], ["Sc", 0.8598, 0.1326, 0.3617], ["O", 0.0573, 0.6054, 0.7107], ["O", 0.8867, 0.4426, 0.7631], ["Sc", 0.8375, 0.8798, 0.2076], ["O", 0.2559, 0.8733, 0.5491], ["Ta", 0.0158, 0.5229, 0.8627], ["O", 0.647, 0.7645, 0.8918], ["O", 0.9949, 0.2006, 0.7618], ["O", 0.4213, 0.4108, 0.6693], ["O", 0.4972, 0.9858, 0.3204], ["O", 0.7326, 0.2675, 0.0211], ["O", 0.9696, 0.2386, 0.2594], ["Sc", 0.0906, 0.0947, 0.8901], ["Sc", 0.5927, 0.1288, 0.7912], ["Sc", 0.5414, 0.004, 0.5245], ["O", 0.6442, 0.5994, 0.3471], ["O", 0.2278, 0.4945, 0.2331], ["O", 0.2477, 0.23, 0.6576], ["O", 0.7743, 0.7998, 0.3571], ["Sc", 0.394, 0.28, 0.5341], ["O", 0.6469, 0.6369, 0.6572], ["Sc", 0.7567, 0.7469, 0.5356], ["Ta", 0.6071, 0.4314, 0.3471], ["O", 0.404, 0.6847, 0.6644], ["O", 0.5465, 0.1801, 0.6163], ["O", 0.1862, 0.2581, 0.1661], ["O", 0.9041, 0.6643, 0.8871], ["Sc", 0.8971, 0.0387, 0.6827], ["Sc", 0.2978, 0.6128, 0.3558], ["O", 0.6504, 0.5029, 0.9058], ["Sc", 0.9768, 0.7847, 0.748], ["Sc", 0.3394, 0.1108, 0.3316], ["Sc", 0.86, 0.3696, 0.1435], ["O", 0.9494, 0.1357, 0.0162], ["Sc", 0.8573, 0.2806, 0.8579], ["Sc", 0.0878, 0.6458, 0.1685], ["O", 0.3851, 0.943, 0.0672], ["Sc", 0.6978, 0.2523, 0.55], ["O", 0.2715, 0.0135, 0.8301], ["O", 0.5437, 0.413, 0.1844], ["Sc", 0.2539, 0.0309, 0.6397], ["Sc", 0.7099, 0.4794, 0.7333], ["O", 0.9641, 0.9881, 0.3023], ["O", 0.7691, 0.5243, 0.1351], ["O", 0.4111, 0.7367, 0.2806], ["O", 0.8303, 0.8664, 0.6544], ["Sc", 0.3672, 0.3557, 0.2227], ["Sc", 0.3551, 0.127, 0.0066], ["O", 0.6861, 0.0934, 0.433], ["O", 0.4147, 0.8009, 0.8871], ["Sc", 0.0639, 0.2394, 0.5958], ["O", 0.4284, 0.1785, 0.1715], ["O", 0.0864, 0.0554, 0.5559], ["Sc", 0.832, 0.615, 0.292], ["Sc", 0.3161, 0.3298, 0.7998], ["Ta", 0.2618, 0.8618, 0.933], ["Sc", 0.5802, 0.7913, 0.3204], ["Sc", 0.7495, 0.6588, 0.9989], ["Sc", 0.1032, 0.894, 0.4395], ["O", 0.5419, 0.9664, 0.7126], ["O", 0.1029, 0.5616, 0.0106], ["O", 0.1636, 0.0052, 0.0377], ["O", 0.924, 0.7248, 0.1719], ["Sc", 0.4881, 0.5513, 0.5804], ["O", 0.0398, 0.7727, 0.561], ["O", 0.1681, 0.4335, 0.8332], ["Sc", 0.2269, 0.718, 0.6417], ["O", 0.8309, 0.9113, 0.0214], ["O", 0.862, 0.6021, 0.4776], ["O", 0.0488, 0.3855, 0.4921], ["O", 0.7428, 0.3193, 0.3218], ["Sc", 0.2913, 0.8556, 0.2111], ["O", 0.8763, 0.1798, 0.5445], ["O", 0.9601, 0.3853, 0.9805], ["O", 0.7056, 0.2934, 0.7406], ["O", 0.1638, 0.7484, 0.3125], ["Ta", 0.7793, 0.0693, 0.011], ["O", 0.6535, 0.7899, 0.1436], ["O", 0.9822, 0.4953, 0.253], ["Sc", 0.5524, 0.8661, 0.0093], ["O", 0.2156, 0.5878, 0.5117], ["O", 0.511, 0.2653, 0.3779], ["O", 0.5842, 0.8223, 0.5078], ["O", 0.2047, 0.0019, 0.2928], ["O", 0.7564, 0.0701, 0.1936], ["O", 0.0116, 0.9578, 0.7941]]}, "structure_after_r2scan": {"lattice_angstrom": [[11.025, 0.128, -0.003], [0.128, 10.995, -0.006], [-0.003, -0.006, 10.808]], "sites_fractional": [["O", 0.4376, 0.49, 0.4017], ["Sc", 0.1049, 0.3617, 0.3165], ["Sc", 0.5405, 0.7857, 0.7332], ["O", 0.3634, 0.3948, 0.0256], ["Sc", 0.5974, 0.1357, 0.2678], ["O", 0.2182, 0.7568, 0.0714], ["O", 0.223, 0.2189, 0.9298], ["Sc", 0.1825, 0.3822, 0.0264], ["O", 0.4704, 0.2333, 0.8844], ["O", 0.7819, 0.0936, 0.8272], ["Sc", 0.0756, 0.0972, 0.1767], ["O", 0.6412, 0.4291, 0.5323], ["O", 0.6029, 0.0446, 0.9822], ["O", 0.3727, 0.0866, 0.5049], ["Sc", 0.0331, 0.5676, 0.5327], ["Sc", 0.5634, 0.3747, 0.9955], ["O", 0.1692, 0.7769, 0.8141], ["O", 0.2777, 0.2808, 0.3798], ["Sc", 0.86, 0.134, 0.3624], ["O", 0.0555, 0.6039, 0.712], ["O", 0.8871, 0.438, 0.7599], ["Sc", 0.8388, 0.8802, 0.2101], ["O", 0.2569, 0.8748, 0.5465], ["Ta", 0.0115, 0.5187, 0.862], ["O", 0.6466, 0.767, 0.889], ["O", 0.994, 0.1966, 0.766], ["O", 0.4162, 0.4103, 0.6671], ["O", 0.5028, 0.9889, 0.3196], ["O", 0.7308, 0.2677, 0.0219], ["O", 0.9709, 0.2389, 0.2634], ["Sc", 0.0917, 0.0909, 0.892], ["Sc", 0.5943, 0.1299, 0.79], ["Sc", 0.5436, 0.0084, 0.5234], ["O", 0.6444, 0.6029, 0.3505], ["O", 0.2265, 0.4938, 0.2331], ["O", 0.2475, 0.2277, 0.6565], ["O", 0.7718, 0.8006, 0.3573], ["Sc", 0.3941, 0.2784, 0.5325], ["O", 0.6446, 0.6377, 0.6562], ["Sc", 0.7552, 0.7477, 0.5382], ["Ta", 0.6098, 0.4356, 0.3436], ["O", 0.4045, 0.687, 0.6606], ["O", 0.547, 0.182, 0.6151], ["O", 0.183, 0.2536, 0.1666], ["O", 0.8993, 0.6607, 0.8867], ["Sc", 0.9005, 0.0374, 0.6817], ["Sc", 0.298, 0.6149, 0.3534], ["O", 0.6521, 0.5047, 0.9066], ["Sc", 0.9766, 0.7838, 0.7509], ["Sc", 0.3399, 0.1096, 0.3259], ["Sc", 0.8593, 0.3685, 0.147], ["O", 0.9468, 0.1341, 0.0178], ["Sc", 0.855, 0.2796, 0.8588], ["Sc", 0.0879, 0.6437, 0.1679], ["O", 0.3821, 0.9449, 0.0685], ["Sc", 0.6961, 0.2545, 0.5489], ["O", 0.2675, 0.0096, 0.829], ["O", 0.5444, 0.4146, 0.1799], ["Sc", 0.2563, 0.0319, 0.6376], ["Sc", 0.7116, 0.4809, 0.7309], ["O", 0.9646, 0.9869, 0.3059], ["O", 0.7679, 0.5241, 0.1408], ["O", 0.4093, 0.7417, 0.2846], ["O", 0.8329, 0.8669, 0.6545], ["Sc", 0.3706, 0.3596, 0.222], ["Sc", 0.3666, 0.1266, 0.0032], ["O", 0.6882, 0.0956, 0.434], ["O", 0.4152, 0.802, 0.8864], ["Sc", 0.0618, 0.2401, 0.6007], ["O", 0.431, 0.1815, 0.171], ["O", 0.0858, 0.0564, 0.5592], ["Sc", 0.8331, 0.6164, 0.294], ["Sc", 0.3145, 0.3281, 0.799], ["Ta", 0.2606, 0.8585, 0.9329], ["Sc", 0.5781, 0.7938, 0.3206], ["Sc", 0.7453, 0.6589, 0.9992], ["Sc", 0.1028, 0.8959, 0.4403], ["O", 0.5373, 0.9705, 0.7144], ["O", 0.0996, 0.5562, 0.01], ["O", 0.1533, 0.9905, 0.0397], ["O", 0.9235, 0.7238, 0.1724], ["Sc", 0.4861, 0.55, 0.5797], ["O", 0.0452, 0.774, 0.5634], ["O", 0.1609, 0.4235, 0.8313], ["Sc", 0.2269, 0.7206, 0.6399], ["O", 0.8294, 0.9107, 0.021], ["O", 0.865, 0.6059, 0.4815], ["O", 0.0555, 0.3861, 0.4953], ["O", 0.7447, 0.3202, 0.3209], ["Sc", 0.2859, 0.8544, 0.21], ["O", 0.8762, 0.1828, 0.5462], ["O", 0.9562, 0.3832, 0.9826], ["O", 0.7026, 0.2965, 0.7423], ["O", 0.1617, 0.7502, 0.3114], ["Ta", 0.7798, 0.069, 0.0106], ["O", 0.652, 0.7881, 0.1417], ["O", 0.9837, 0.4961, 0.2559], ["Sc", 0.5515, 0.8689, 0.0077], ["O", 0.2175, 0.5888, 0.5108], ["O", 0.5183, 0.2711, 0.3785], ["O", 0.585, 0.8269, 0.5114], ["O", 0.2044, 0.0036, 0.2944], ["O", 0.7585, 0.0705, 0.1954], ["O", 0.012, 0.9555, 0.7959]]}, "run_times": ["r²SCAN and HSE06 on the channel's crystal in our DFT code (8 atoms): 8 s on 16 vCPUs (Intel Xeon).", "melt and quench of the insulator on the channel with PET-MAD, 10 runs (279 atoms): 641 to 1,990 s each on 16 vCPUs (AMD EPYC, Intel Xeon).", "r²SCAN relaxation of the stack in our DFT code, 10 runs (375 atoms): 210 to 721 s each on 16 vCPUs (Intel Xeon).", "melt, quench and vibrations of the glass with PET-MAD, on its energy's gradient, 6 runs (104 atoms): 2,960 to 3,583 s each on 4 vCPUs (AMD EPYC).", "r²SCAN relaxation of the glass in our DFT code, 6 runs (104 atoms): 109 to 654 s each on 16 vCPUs (AMD EPYC, Intel Xeon).", "levels of the glass in our DFT code, once with HSE06 and twice with dielectric-dependent PBE0, 6 runs (104 atoms): 210 to 414 s each on 16 vCPUs (AMD EPYC)."]}